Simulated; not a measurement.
{"series": "Core levels of the products of the adsorption of N2O on α-cristobalite SiO₂(101)", "what_changes": "how the surface is ended", "about": "These values are gathered from the members' own records, and the series may have further members that aren't given here. A pair of members is compared in the methods that have both. The methods disagree on it if two put it in opposite orders, each by more than any stated margin, and it's otherwise too close to tell if one is within that margin. Signs are counted likewise. A percentage is null where the mean size is within the margin. Agreement between methods doesn't show that they're right.", "quantities": [{"quantity": "O 1s binding energy from the clean face's vacuum level, in eV", "methods_and_checks": ["Plane-wave PAW DFT in VASP 6.6.1, as the difference of total energies with and without a core hole, corrected on a surface for the hole's periodic images. Each functional takes the same structure, which r²SCAN+rVV10 in our DFT code relaxed, mostly from a learned potential's proposal. Each element's binding energies are tied to one measured line, so the functionals' agreement on their size shows little, and it's their changes between members that test them. The runs have a frozen core, and on our test molecules r²SCAN's 2p shifts of Al, Si, P and S were on average 6 to 7% larger than all-electron PySCF's, by up to 0.6 eV, and some metals' were off by as large a share or more. A small shift whose initial- and final-state parts nearly cancel can be off by a larger one. A member with unlike atoms of an element gives the sort that its note names. Unless the quantity names an element, that atom can be of another element from one member to the next, as the one that binds comes first. Outside metals each face has its own zero, its vacuum level, so a change of binding energy between faces includes that of their potentials, and spectra wouldn't show it as it stands. Members can differ in their site and coverage, and their own records have the known errors."], "members": [{"member": "α-cristobalite SiO₂(101) with 4.9 Si–CH₃ per nm²", "note": "1s of O in N2O, bonded to N, and to Si of the surface; its sort is unchecked against measurements", "r²SCAN": 536.95, "HSE06": 536.94, "PBEsol": 537.01}, {"member": "α-cristobalite SiO₂(101) with 2.4 OSiMe₃ and 2.4 OH per nm²", "note": "1s of O in N2O, bonded to N, and to Si of the surface; its sort is unchecked against measurements", "r²SCAN": 537.43, "HSE06": 537.43, "PBEsol": 537.5}], "agreement": {"margin": 0.1, "all methods": {"on_each_member's_sign": {"agree": 2, "disagree": 0}, "on_each_pair's_order": {"agree": 1, "disagree": 0}}, "HSE06 against r²SCAN": {"on_each_member's_sign": {"agree": 2, "disagree": 0}, "on_each_pair's_order": {"agree": 1, "disagree": 0}, "mean_difference": -0.005, "mean_absolute_difference_as_percent_of_the_mean_size": 0.0, "mean_absolute_difference_in_changes_between_members_as_percent_of_their_mean_size": 2.1}, "PBEsol against r²SCAN": {"on_each_member's_sign": {"agree": 2, "disagree": 0}, "on_each_pair's_order": {"agree": 1, "disagree": 0}, "mean_difference": 0.065, "mean_absolute_difference_as_percent_of_the_mean_size": 0.0, "mean_absolute_difference_in_changes_between_members_as_percent_of_their_mean_size": 2.1}}}, {"quantity": "shift from free N2O's O bonded to N, in eV", "methods_and_checks": ["Plane-wave PAW DFT in VASP 6.6.1, as the difference of total energies with and without a core hole, corrected on a surface for the hole's periodic images. Each functional takes the same structure, which r²SCAN+rVV10 in our DFT code relaxed, mostly from a learned potential's proposal. Each element's binding energies are tied to one measured line, so the functionals' agreement on their size shows little, and it's their changes between members that test them. The runs have a frozen core, and on our test molecules r²SCAN's 2p shifts of Al, Si, P and S were on average 6 to 7% larger than all-electron PySCF's, by up to 0.6 eV, and some metals' were off by as large a share or more. A small shift whose initial- and final-state parts nearly cancel can be off by a larger one. A member with unlike atoms of an element gives the sort that its note names. Unless the quantity names an element, that atom can be of another element from one member to the next, as the one that binds comes first. Outside metals each face has its own zero, its vacuum level, so a change of binding energy between faces includes that of their potentials, and spectra wouldn't show it as it stands. Members can differ in their site and coverage, and their own records have the known errors."], "members": [{"member": "α-cristobalite SiO₂(101) with 4.9 Si–CH₃ per nm²", "note": "1s of O in N2O, bonded to N, and to Si of the surface; counted from free N2O's O bonded to N; its sort is unchecked against measurements", "r²SCAN": -4.85, "HSE06": -4.75, "PBEsol": -4.81}, {"member": "α-cristobalite SiO₂(101) with 2.4 OSiMe₃ and 2.4 OH per nm²", "note": "1s of O in N2O, bonded to N, and to Si of the surface; counted from free N2O's O bonded to N; its sort is unchecked against measurements", "r²SCAN": -4.37, "HSE06": -4.26, "PBEsol": -4.32}], "agreement": {"margin": 0.1, "all methods": {"on_each_member's_sign": {"agree": 2, "disagree": 0}, "on_each_pair's_order": {"agree": 1, "disagree": 0}}, "HSE06 against r²SCAN": {"on_each_member's_sign": {"agree": 2, "disagree": 0}, "on_each_pair's_order": {"agree": 1, "disagree": 0}, "mean_difference": 0.105, "mean_absolute_difference_as_percent_of_the_mean_size": 2.3, "mean_absolute_difference_in_changes_between_members_as_percent_of_their_mean_size": 2.1}, "PBEsol against r²SCAN": {"on_each_member's_sign": {"agree": 2, "disagree": 0}, "on_each_pair's_order": {"agree": 1, "disagree": 0}, "mean_difference": 0.045, "mean_absolute_difference_as_percent_of_the_mean_size": 1.0, "mean_absolute_difference_in_changes_between_members_as_percent_of_their_mean_size": 2.1}}}, {"quantity": "N 1s binding energy from the clean face's vacuum level, in eV", "methods_and_checks": ["Plane-wave PAW DFT in VASP 6.6.1, as the difference of total energies with and without a core hole, corrected on a surface for the hole's periodic images. Each functional takes the same structure, which r²SCAN+rVV10 in our DFT code relaxed, mostly from a learned potential's proposal. Each element's binding energies are tied to one measured line, so the functionals' agreement on their size shows little, and it's their changes between members that test them. The runs have a frozen core, and on our test molecules r²SCAN's 2p shifts of Al, Si, P and S were on average 6 to 7% larger than all-electron PySCF's, by up to 0.6 eV, and some metals' were off by as large a share or more. A small shift whose initial- and final-state parts nearly cancel can be off by a larger one. A member with unlike atoms of an element gives the sort that its note names. Unless the quantity names an element, that atom can be of another element from one member to the next, as the one that binds comes first. Outside metals each face has its own zero, its vacuum level, so a change of binding energy between faces includes that of their potentials, and spectra wouldn't show it as it stands. Members can differ in their site and coverage, and their own records have the known errors."], "members": [{"member": "α-cristobalite SiO₂(101) with 4.9 Si–CH₃ per nm²", "note": "1s of N in N2O, bonded to N, and to C of the surface; its own record has a doubt; its sort is unchecked against measurements. Its energy was slow to settle, probably as electrons drifted into a level that the hole pulls down, so every functional's value may include some or all of that transfer.", "r²SCAN": 405.7, "HSE06": 405.87, "PBEsol": 405.66}, {"member": "α-cristobalite SiO₂(101) with 2.4 OSiMe₃ and 2.4 OH per nm²", "note": "1s of N in N2O, bonded to N, and to C of the surface; its own record has a doubt; its sort is unchecked against measurements. Its energy was slow to settle, probably as electrons drifted into a level that the hole pulls down, so every functional's value may include some or all of that transfer.", "r²SCAN": 405.15, "HSE06": 405.3, "PBEsol": 405.15}], "agreement": {"margin": 0.1, "all methods": {"on_each_member's_sign": {"agree": 2, "disagree": 0}, "on_each_pair's_order": {"agree": 1, "disagree": 0}}, "HSE06 against r²SCAN": {"on_each_member's_sign": {"agree": 2, "disagree": 0}, "on_each_pair's_order": {"agree": 1, "disagree": 0}, "mean_difference": 0.16, "mean_absolute_difference_as_percent_of_the_mean_size": 0.0, "mean_absolute_difference_in_changes_between_members_as_percent_of_their_mean_size": 3.6}, "PBEsol against r²SCAN": {"on_each_member's_sign": {"agree": 2, "disagree": 0}, "on_each_pair's_order": {"agree": 1, "disagree": 0}, "mean_difference": -0.02, "mean_absolute_difference_as_percent_of_the_mean_size": 0.0, "mean_absolute_difference_in_changes_between_members_as_percent_of_their_mean_size": 7.3}}}, {"quantity": "shift from free N2O's N bonded to N, in eV", "methods_and_checks": ["Plane-wave PAW DFT in VASP 6.6.1, as the difference of total energies with and without a core hole, corrected on a surface for the hole's periodic images. Each functional takes the same structure, which r²SCAN+rVV10 in our DFT code relaxed, mostly from a learned potential's proposal. Each element's binding energies are tied to one measured line, so the functionals' agreement on their size shows little, and it's their changes between members that test them. The runs have a frozen core, and on our test molecules r²SCAN's 2p shifts of Al, Si, P and S were on average 6 to 7% larger than all-electron PySCF's, by up to 0.6 eV, and some metals' were off by as large a share or more. A small shift whose initial- and final-state parts nearly cancel can be off by a larger one. A member with unlike atoms of an element gives the sort that its note names. Unless the quantity names an element, that atom can be of another element from one member to the next, as the one that binds comes first. Outside metals each face has its own zero, its vacuum level, so a change of binding energy between faces includes that of their potentials, and spectra wouldn't show it as it stands. Members can differ in their site and coverage, and their own records have the known errors."], "members": [{"member": "α-cristobalite SiO₂(101) with 4.9 Si–CH₃ per nm²", "note": "1s of N in N2O, bonded to N, and to C of the surface; counted from free N2O's N bonded to N; its own record has a doubt; its sort is unchecked against measurements. Its energy was slow to settle, probably as electrons drifted into a level that the hole pulls down, so every functional's value may include some or all of that transfer.", "r²SCAN": -2.82, "HSE06": -2.86, "PBEsol": -2.81}, {"member": "α-cristobalite SiO₂(101) with 2.4 OSiMe₃ and 2.4 OH per nm²", "note": "1s of N in N2O, bonded to N, and to C of the surface; counted from free N2O's N bonded to N; its own record has a doubt; its sort is unchecked against measurements. Its energy was slow to settle, probably as electrons drifted into a level that the hole pulls down, so every functional's value may include some or all of that transfer.", "r²SCAN": -3.37, "HSE06": -3.42, "PBEsol": -3.31}], "agreement": {"margin": 0.1, "all methods": {"on_each_member's_sign": {"agree": 2, "disagree": 0}, "on_each_pair's_order": {"agree": 1, "disagree": 0}}, "HSE06 against r²SCAN": {"on_each_member's_sign": {"agree": 2, "disagree": 0}, "on_each_pair's_order": {"agree": 1, "disagree": 0}, "mean_difference": -0.045, "mean_absolute_difference_as_percent_of_the_mean_size": 1.5, "mean_absolute_difference_in_changes_between_members_as_percent_of_their_mean_size": 1.8}, "PBEsol against r²SCAN": {"on_each_member's_sign": {"agree": 2, "disagree": 0}, "on_each_pair's_order": {"agree": 1, "disagree": 0}, "mean_difference": 0.035, "mean_absolute_difference_as_percent_of_the_mean_size": 1.1, "mean_absolute_difference_in_changes_between_members_as_percent_of_their_mean_size": 9.1}}}, {"quantity": "shift from free N2O's N bonded to N and O, in eV", "methods_and_checks": ["Plane-wave PAW DFT in VASP 6.6.1, as the difference of total energies with and without a core hole, corrected on a surface for the hole's periodic images. Each functional takes the same structure, which r²SCAN+rVV10 in our DFT code relaxed, mostly from a learned potential's proposal. Each element's binding energies are tied to one measured line, so the functionals' agreement on their size shows little, and it's their changes between members that test them. The runs have a frozen core, and on our test molecules r²SCAN's 2p shifts of Al, Si, P and S were on average 6 to 7% larger than all-electron PySCF's, by up to 0.6 eV, and some metals' were off by as large a share or more. A small shift whose initial- and final-state parts nearly cancel can be off by a larger one. A member with unlike atoms of an element gives the sort that its note names. Unless the quantity names an element, that atom can be of another element from one member to the next, as the one that binds comes first. Outside metals each face has its own zero, its vacuum level, so a change of binding energy between faces includes that of their potentials, and spectra wouldn't show it as it stands. Members can differ in their site and coverage, and their own records have the known errors."], "members": [{"member": "α-cristobalite SiO₂(101) with 4.9 Si–CH₃ per nm²", "note": "1s of N in N2O, bonded to N and O; counted from free N2O's N bonded to N and O; its own record has a doubt; its sort is unchecked against measurements. Its energy was slow to settle, probably as electrons drifted into a level that the hole pulls down, so every functional's value may include some or all of that transfer.", "r²SCAN": -5.51, "HSE06": -5.52, "PBEsol": -5.41}, {"member": "α-cristobalite SiO₂(101) with 2.4 OSiMe₃ and 2.4 OH per nm²", "note": "1s of N in N2O, bonded to N and O; counted from free N2O's N bonded to N and O; its sort is unchecked against measurements", "r²SCAN": -5.77, "HSE06": -5.84, "PBEsol": -5.64}], "agreement": {"margin": 0.1, "all methods": {"on_each_member's_sign": {"agree": 2, "disagree": 0}, "on_each_pair's_order": {"agree": 1, "disagree": 0}}, "HSE06 against r²SCAN": {"on_each_member's_sign": {"agree": 2, "disagree": 0}, "on_each_pair's_order": {"agree": 1, "disagree": 0}, "mean_difference": -0.04, "mean_absolute_difference_as_percent_of_the_mean_size": 0.7, "mean_absolute_difference_in_changes_between_members_as_percent_of_their_mean_size": 23.1}, "PBEsol against r²SCAN": {"on_each_member's_sign": {"agree": 2, "disagree": 0}, "on_each_pair's_order": {"agree": 1, "disagree": 0}, "mean_difference": 0.115, "mean_absolute_difference_as_percent_of_the_mean_size": 2.0, "mean_absolute_difference_in_changes_between_members_as_percent_of_their_mean_size": 11.5}}}, {"quantity": "shift from the substrate's own line, of a surface atom that the species has changed, in eV", "methods_and_checks": ["Plane-wave PAW DFT in VASP 6.6.1, as the difference of total energies with and without a core hole, corrected on a surface for the hole's periodic images. Each functional takes the same structure, which r²SCAN+rVV10 in our DFT code relaxed, mostly from a learned potential's proposal. Each element's binding energies are tied to one measured line, so the functionals' agreement on their size shows little, and it's their changes between members that test them. The runs have a frozen core, and on our test molecules r²SCAN's 2p shifts of Al, Si, P and S were on average 6 to 7% larger than all-electron PySCF's, by up to 0.6 eV, and some metals' were off by as large a share or more. A small shift whose initial- and final-state parts nearly cancel can be off by a larger one. A member with unlike atoms of an element gives the sort that its note names. Unless the quantity names an element, that atom can be of another element from one member to the next, as the one that binds comes first. Outside metals each face has its own zero, its vacuum level, so a change of binding energy between faces includes that of their potentials, and spectra wouldn't show it as it stands. Members can differ in their site and coverage, and their own records have the known errors."], "members": [{"member": "α-cristobalite SiO₂(101) with 4.9 Si–CH₃ per nm²", "note": "2p3/2 of surface Si bonded to 3 O, and to O of the species; its sort is unchecked against measurements", "r²SCAN": 0.07, "HSE06": 0.1, "PBEsol": 0.09}, {"member": "α-cristobalite SiO₂(101) with 2.4 OSiMe₃ and 2.4 OH per nm²", "note": "2p3/2 of surface Si bonded to O and 2 C, and to O of the species; its sort is unchecked against measurements", "r²SCAN": -1.39, "HSE06": -1.37, "PBEsol": -1.23}], "agreement": {"margin": 0.1, "all methods": {"on_each_member's_sign": {"agree": 1, "disagree": 0, "too_close_to_tell": 1}, "on_each_pair's_order": {"agree": 1, "disagree": 0}}, "HSE06 against r²SCAN": {"on_each_member's_sign": {"agree": 1, "disagree": 0, "too_close_to_tell": 1}, "on_each_pair's_order": {"agree": 1, "disagree": 0}, "mean_difference": 0.025, "mean_absolute_difference_as_percent_of_the_mean_size": 3.4, "mean_absolute_difference_in_changes_between_members_as_percent_of_their_mean_size": 0.7}, "PBEsol against r²SCAN": {"on_each_member's_sign": {"agree": 1, "disagree": 0, "too_close_to_tell": 1}, "on_each_pair's_order": {"agree": 1, "disagree": 0}, "mean_difference": 0.09, "mean_absolute_difference_as_percent_of_the_mean_size": 12.3, "mean_absolute_difference_in_changes_between_members_as_percent_of_their_mean_size": 9.6}}}]}